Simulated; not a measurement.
{"material": "amorphous Si₅₆Sr₃₅P₉ oxide", "family": "silicate glasses and oxynitrides", "design": {"base": "Si", "second": "P", "second_percent": 9, "third": "Sr", "third_percent": 35, "fourth": null, "fourth_percent": 0, "nitrogen": 0}, "nominal_atomic_percent": {"O": 62.89, "P": 3.34, "Si": 20.78, "Sr": 12.99}, "method": "One cell of this glass, which learned potentials quenched from the melt and DFT then relaxed. One cell's values scatter about the glass's. Springs kept the hot anions from pairing. So fast a quench leaves more disorder than a real glass has, and the composition may really crystallise or unmix. VASP then calculated the cells in r²SCAN+rVV10 at one k-point, without spin. A cell counts as relaxed if no force is over 0.15 eV/Å. A learned potential proposes how the ions follow a strain or a field, and directions in which it slides are pinned. That can leave one cell's modulus a fifth too high. The moduli are Voigt's averages, an upper bound. Neighbours are counted within 1.32 times the cation's usual distance to its three nearest anions, and their means are over the cations. The mean bond length averages each kind of bond's median. The formation energy is from the elements' crystals and molecules, whose runs had their own cutoff and k-meshes, with no correction. The electrons' responses are plain r²SCAN's. The spectrum is of independent electrons on a finer mesh, with the empty bands raised by HSE06's shift. Tauc's line is fitted where α is 30,000 to 200,000 per cm, and no gap is given where it ends well below the cells' lowest transitions. The index is at 633 nm, from ε∞ in a finite field, with that spectrum's dispersion.", "check_against_measurements": {"summary": "Against measurements on dense films and bulk glasses of oxides and oxynitrides, this method's mean error, and its root-mean-square error in a change, were: density 1% low and 5% (45 cases); Young's modulus 18% low and 21% (29 cases); index 1% high and 3% (34 cases); dielectric constant κ 3% low and 37% (76 cases); Tauc gap 13% low and 23% (31 cases, and 1 with no value). Over amorphous materials of all sorts, they were 1% high and 2% for 50 bond lengths, and 1% high and 13% for 53 coordination numbers. No formation energy or thermal conductivity was compared.", "properties": {"density": {"bar": "met", "least_change_taken_as_resolved": "12%"}, "Young's modulus": {"bar": "missed, with an error in a change of 21% (23% among films), against a bar of 11% and 64% for predicting no change", "least_change_taken_as_resolved": "26%"}, "refractive index": {"bar": "missed, with an error in a change of 4.1% among films, against a bar of 3.5% and 19% for predicting no change", "least_change_taken_as_resolved": "7%"}, "dielectric constant κ": {"bar": "missed, with an error in a change of 37% (45% among films), against a bar of 15% and 90% for predicting no change", "least_change_taken_as_resolved": "45%"}, "Tauc gap": {"bar": "missed, with an error in a change of 23%, against a bar of 9% and 39% for predicting no change", "least_change_taken_as_resolved": "26%"}, "mean bond length": {"bar": "missed, with an error in a change of 2.7% among films, against a bar of 2% and 22% for predicting no change", "least_change_taken_as_resolved": "4%"}, "mean coordination number": {"bar": "missed, with an error in a change of 13% (15% among films), against a bar of 10% and 69% for predicting no change", "least_change_taken_as_resolved": "17%"}}}, "atoms_in_the_cell": {"O": 65, "P": 4, "Si": 21, "Sr": 13}, "density_g_per_cm3": 3.197, "youngs_modulus_gpa": 48.512, "mean_coordination": 4.947, "mean_bond_length_angstrom": 2.058, "formation_energy_ev_per_atom": -3.043, "static_dielectric_constant": 7.513, "refractive_index": 1.587, "tauc_gap_ev": 6.285, "bulk_modulus_gpa": 35.599, "shear_modulus_gpa": 19.056, "electronic_dielectric_constant": 2.484, "hse06_gap_between_levels_at_gamma_ev": 5.677, "failures": [], "structure_from_the_learned_potential": {"cubic_cell_side_angstrom": 11.571, "positions_angstrom": {"O": [[10.619, 9.196, 10.212], [1.152, 8.906, 8.687], [3.634, 0.312, 11.278], [10.698, 10.26, 4.627], [1.429, 5.184, 2.541], [4.949, 10.774, 1.469], [1.764, 1.663, 6.404], [7.884, 9.587, 10.202], [6.584, 4.063, 10.537], [3.673, 8.959, 7.653], [2.219, 6.759, 7.62], [7.46, 8.742, 5.794], [9.118, 5.044, 0.599], [4.91, 1.585, 5.442], [9.625, 4.217, 3.063], [8.067, 5.461, 9.055], [1.927, 7.903, 2.335], [4.13, 9.378, 11.058], [4.545, 6.261, 6.193], [8.712, 10.43, 7.484], [1.472, 2.222, 8.85], [4.761, 9.639, 3.765], [0.088, 9.774, 1.415], [0.267, 0.203, 7.869], [5.087, 5.31, 1.556], [6.083, 10.393, 7.425], [9.33, 7.017, 4.821], [5.739, 2.972, 3.199], [2.191, 6.288, 5.026], [3.096, 3.228, 1.961], [11.358, 6.397, 0.825], [1.952, 5.041, 11.436], [1.712, 3.18, 4.279], [9.857, 11.48, 0.296], [5.739, 4.908, 8.111], [9.068, 7.485, 11.388], [9.677, 0.561, 2.906], [9.518, 1.002, 5.479], [10.208, 5.615, 7.384], [6.734, 1.426, 10.879], [7.466, 2.166, 4.771], [5.344, 8.277, 1.741], [6.775, 6.982, 3.876], [9.307, 2.4, 1.101], [5.92, 4.01, 5.721], [11.406, 3.838, 0.966], [0.8, 10.854, 10.67], [6.993, 10.112, 2.542], [2.778, 4.374, 6.939], [9.191, 7.757, 8.712], [7.363, 11.356, 5.418], [0.191, 1.167, 4.393], [2.575, 10.228, 1.259], [7.798, 1.628, 7.213], [1.449, 8.884, 6.127], [7.262, 6.186, 6.3], [5.285, 2.806, 0.893], [1.46, 8.391, 11.27], [0.208, 0.933, 1.189], [2.869, 0.298, 8.014], [11.318, 3.343, 6.065], [3.918, 4.613, 3.654], [4.435, 2.726, 9.958], [10.497, 5.811, 9.939], [5.857, 6.609, 10.171]], "P": [[5.585, 9.604, 2.486], [1.535, 1.017, 7.873], [8.017, 1.133, 5.821], [3.815, 10.571, 0.357]], "Si": [[5.876, 5.395, 6.559], [2.904, 5.853, 6.383], [0.673, 9.284, 10.145], [1.522, 8.964, 1.265], [9.454, 6.144, 8.645], [10.463, 0.211, 4.338], [5.733, 2.699, 10.885], [9.09, 8.594, 10.125], [5.834, 2.679, 4.792], [2.448, 4.097, 3.232], [7.773, 7.301, 5.089], [11.469, 11.056, 0.426], [10.054, 6.185, 11.455], [4.707, 3.831, 2.146], [0.863, 5.138, 1.011], [10.142, 1.077, 1.463], [0.761, 2.394, 5.311], [6.521, 5.302, 9.516], [7.424, 10.134, 6.603], [9.862, 3.907, 1.562], [2.208, 8.411, 7.458]], "Sr": [[9.314, 4.509, 5.397], [4.157, 2.591, 7.619], [0.662, 4.476, 8.11], [4.21, 7.063, 3.728], [5.566, 8.903, 9.169], [6.796, 0.977, 1.764], [7.163, 6.581, 1.583], [4.083, 10.799, 6.024], [3.805, 6.733, 0.002], [10.883, 9.755, 6.992], [2.419, 2.37, 11.243], [0.3, 7.67, 4.263], [8.223, 0.316, 9.366]]}}, "structure_relaxed_by_dft": {"cubic_cell_side_angstrom": 11.454, "positions_angstrom": {"O": [[10.52, 9.103, 10.007], [1.146, 8.697, 8.479], [3.607, 0.406, 11.096], [10.593, 10.092, 4.508], [1.271, 5.294, 2.698], [4.919, 10.757, 1.41], [1.748, 1.48, 6.401], [7.778, 9.563, 10.079], [6.463, 4.129, 10.604], [3.65, 8.717, 7.418], [2.136, 6.534, 7.416], [7.271, 8.658, 5.789], [9.039, 5.032, 0.589], [4.87, 1.514, 5.325], [9.488, 4.201, 3.068], [8.071, 5.284, 9.025], [2.037, 7.837, 2.229], [4.112, 9.354, 10.896], [4.473, 6.109, 6.121], [8.585, 10.346, 7.413], [1.326, 1.996, 8.847], [4.74, 9.626, 3.698], [0.099, 9.664, 1.329], [0.214, 11.422, 7.752], [4.973, 5.358, 1.57], [5.932, 10.441, 7.313], [9.295, 7.04, 4.898], [5.683, 3.013, 3.156], [2.131, 5.7, 4.901], [2.913, 3.47, 2.131], [11.225, 6.427, 0.929], [1.943, 5.101, 11.419], [1.79, 3.135, 4.385], [9.779, 11.388, 0.197], [5.699, 4.907, 8.115], [8.971, 7.478, 11.282], [9.612, 0.55, 2.824], [9.47, 0.978, 5.386], [10.178, 5.545, 7.331], [6.582, 1.498, 10.778], [7.428, 2.147, 4.647], [5.355, 8.28, 1.697], [6.78, 6.924, 3.809], [9.22, 2.409, 1.055], [5.918, 3.892, 5.764], [11.321, 3.847, 1.019], [0.838, 10.736, 10.459], [6.966, 10.145, 2.507], [2.843, 4.124, 7.011], [9.012, 7.659, 8.602], [7.315, 11.25, 5.305], [0.251, 1.122, 4.3], [2.553, 10.205, 1.19], [7.752, 1.662, 7.085], [1.423, 8.585, 5.881], [7.198, 6.113, 6.252], [5.003, 2.821, 0.92], [1.489, 8.305, 11.07], [0.251, 0.943, 1.107], [2.794, 0.102, 8.02], [11.207, 3.204, 6.087], [4.002, 4.675, 3.743], [4.301, 2.861, 9.868], [10.468, 5.83, 9.874], [5.944, 6.661, 10.123]], "P": [[5.574, 9.613, 2.423], [1.458, 0.815, 7.856], [7.978, 1.13, 5.709], [3.794, 10.556, 0.293]], "Si": [[5.83, 5.301, 6.545], [2.904, 5.545, 6.332], [0.691, 9.174, 9.922], [1.557, 8.896, 1.178], [9.4, 6.067, 8.582], [10.401, 0.172, 4.244], [5.568, 2.763, 10.832], [8.97, 8.549, 9.993], [5.787, 2.646, 4.728], [2.383, 4.385, 3.577], [7.71, 7.252, 5.073], [11.392, 10.95, 0.329], [9.978, 6.198, 11.377], [4.542, 3.9, 2.213], [0.869, 5.168, 1.129], [10.066, 1.081, 1.386], [0.8, 2.294, 5.308], [6.511, 5.294, 9.497], [7.282, 10.092, 6.531], [9.764, 3.901, 1.566], [2.172, 8.185, 7.246]], "Sr": [[9.226, 4.408, 5.406], [4.175, 2.293, 7.619], [0.669, 4.281, 8.12], [4.272, 7.095, 3.686], [5.508, 8.86, 9.009], [6.73, 1.099, 1.775], [7.066, 6.515, 1.47], [3.918, 10.667, 5.868], [3.775, 6.731, 11.438], [10.64, 9.397, 6.815], [2.383, 2.457, 11.33], [0.215, 7.473, 4.021], [8.146, 0.397, 9.281]]}}, "run_times": ["melt and quench on the learned potential PET-MAD-S 1.6 (with VASP's single points, to correct its pressure), 6 runs (96 to 103 atoms): 4,514 to 7,765 s each on 4 vCPUs (AMD EPYC, Intel Xeon).", "r²SCAN+rVV10 relaxation in VASP, 6 runs (96 to 103 atoms): 545 to 1,300 s each on 16 vCPUs (AMD EPYC, Intel Xeon).", "r²SCAN response to a field in VASP, 4 runs (96 to 103 atoms): 1,524 to 2,954 s each on 16 vCPUs (AMD EPYC).", "r²SCAN+rVV10 force constants in VASP, 4 runs (96 to 103 atoms): 515 to 1,137 s each on 16 vCPUs (AMD EPYC, Intel Xeon).", "r²SCAN+rVV10 elastic constants in VASP, 6 runs (96 to 103 atoms): 571 to 1,494 s each on 16 vCPUs (AMD EPYC, Intel Xeon).", "HSE06 levels in VASP, 4 runs (96 to 103 atoms): 217 to 241 s each on 16 vCPUs (AMD EPYC, Intel Xeon).", "r²SCAN optical spectrum in VASP, 4 runs (96 to 103 atoms): 470 to 1,238 s each on 16 vCPUs (AMD EPYC, Intel Xeon)."]}